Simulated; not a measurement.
{"formula": "FrIF6", "space_group": "R-3", "property": "spin–orbit splittings at the band edges", "method": {"name": "r²SCAN with spin–orbit coupling", "program": "dft", "known_error": "In our tests on 11 semiconductors with no atom heavier than tellurium, r²SCAN's split-off energies were typically 5% under the measured ones (in Carrier and Wei, arXiv:cond-mat/0403409), while its gaps are usually too narrow, and its spin splittings have had only one test against measurement (Sakano et al., arXiv:1205.3005)."}, "notes": ["The bands, and so the gap, were made self-consistent with spin–orbit coupling, with no atom moved.", "The crystal has an inversion, which with time reversal keeps every level twofold, so no band's spins are split.", "Coordinates of k are in the reciprocal axes of the conventional cell.", "The remaining notes are on the crystal's structure and ground state.", "Nearly all the compounds of Fr from which the hull is built are copies of like elements' compounds, so a missing competing phase is likelier than usual.", "The gap of a halide in r²SCAN is typically 25 to 35% too narrow, by our tests.", "With spin–orbit coupling a gap in r²SCAN is usually too narrow, so it needn't be nearer the real one than the gap without."], "values": {"r²SCAN_gap_without_the_coupling_eV": 4.41, "r²SCAN_gap_with_the_coupling_eV": 3.95, "valence_top_at": "zone-boundary point k = (0.5, 0, 0.5)", "conduction_bottom_at": "zone-boundary point k = (0.5, 0, 0.5)", "valence_spin_splitting_meV": 0, "valence_spin_splitting_coefficient_α_eV_Å": 0, "conduction_spin_splitting_meV": 0, "conduction_spin_splitting_coefficient_α_eV_Å": 0}, "structure": {"cell": {"a": 8.112, "c": 8.378}, "sites": [["Fr", "3a", 0, 0, 0], ["I", "3b", 0, 0, 0.5], ["F", "18f", 0.0487, 0.2182, 0.6413]], "relaxed_in": "r²SCAN", "starting_structure": "a guess, made by putting other elements into another crystal's structure, with its cell estimated from like compounds, by learned potentials and a fit to DFT's volumes"}, "ground_state": {"method": "r²SCAN", "program": "dft", "energy_above_hull_meV_per_atom": 11, "magnetic_order": "none"}, "notes_on_the_results": {"notes": ["Without the coupling, the conduction edge at the zone-boundary point k = (0.5, 0, 0.5) has three levels within 531 meV. With it, the second pair of levels there lies 832 meV higher than the first, and the third 1.17 eV higher. The closest fit to one threefold level has a split-off energy of 929 meV. That doesn't count as a value, since levels so far apart may be unrelated, and fit by chance.", "Without the coupling, the valence edge isn't a threefold level that lies clear of the other bands, so it gets no split-off energy."]}, "run_times": {"this_property": ["r²SCAN+SOC single point with band energies (8 atoms, 81 k-points, with a search for the band edges over many further k-points): 38 s on 16 vCPUs (AMD EPYC)."]}}